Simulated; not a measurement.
{"formula": "CsYHgSe3", "space_group": "Cmcm", "property": "an insulator's gap by GW with its levels iterated, and r²SCAN's screening held", "method": {"name": "evGW₀, starting from the crystal as relaxed in r²SCAN+rVV10", "program": "VASP 6.6.1; our DFT code", "as_run": ["evGW₀, by VASP on top of our DFT code's G₀W₀, on the structure that r²SCAN+rVV10 relaxed in our DFT code, without spin–orbit coupling or phonons. The levels in G are iterated, while the orbitals and the screening stay r²SCAN's."], "by_quantity": ["band gap, least direct gap: evGW₀"], "in_general": "The quasiparticle levels are put back into the Green's function until they reproduce themselves, while the orbitals and the screening stay r²SCAN's. That suits s and p semiconductors, and fails where r²SCAN's bands are poor. Spin–orbit coupling and phonons are left out. On nine simple solids it missed measured gaps, with phonons' effect removed, by 0.1 eV on average and 0.4 at worst. Our DFT code calculates the first step and VASP the further cycles. Our own scripts extrapolate the first step in plane waves and k-points, add the cycles' change, and interpolate onto denser bands."}, "notes": ["evGW₀, by VASP on top of our DFT code's G₀W₀, on the structure that r²SCAN+rVV10 relaxed in our DFT code, without spin–orbit coupling or phonons. The levels in G are iterated, while the orbitals and the screening stay r²SCAN's."], "values": {"band_gap_by_evGW₀_in_eV": 2.97, "least_direct_gap_by_evGW₀_in_eV": 2.97}, "structure": {"cell": {"a": 4.237, "b": 15.836, "c": 11.044}, "sites": [["Cs", "4c", 0, 0.2563, 0.25], ["Y", "4a", 0, 0, 0], ["Hg", "4c", 0, 0.549, 0.25], ["Se", "4c", 0, 0.9401, 0.25], ["Se", "8f", 0, 0.3777, 0.5401]], "relaxed_in": "r²SCAN+rVV10", "starting_structure": "a measured one from the Crystallography Open Database"}, "notes_on_the_results": {"notes": ["Band gap by evGW₀: 2.97 eV, direct, at Γ.", "Between the two edge states r²SCAN gives a gap of 1.88 eV, one step of GW from it gives 2.83 and evGW₀ gives 2.97.", "One step keeps only the share Z of the correction, 0.77 at the top and 0.80 at the bottom, and iterating the levels restores part of the rest.", "Convergence: the first step is our DFT code's, extrapolated in its k-mesh and basis, with a remainder that is fitted to higher cutoffs in small cells. What the cycles add to it is VASP's, on 6 k-points with the screening cut off at 100 eV. The numerical error is about ±0.08 eV, its largest part from the first step's extrapolations.", "Spin–orbit coupling narrows r²SCAN's gap by 0.09 eV, which isn't included."], "on_the_method": {"caveats": ["The numerical error is about ±0.08 eV, its largest part from the first step's extrapolations."], "uncertainty_of_the_calculation": {"band gap": "0.08 eV"}}}, "run_times": {"this_calculation": ["Our DFT code, G₀W₀@r²SCAN quasiparticle energies with their ground state, 3 runs (12 atoms): from 35 s (4 k-points, 929 bands, 100 eV screening cutoff) to 75 s (4 k-points, 993 bands, 105 eV screening cutoff) on 4 vCPUs (AMD EPYC), summing to 2.9 min.", "Our DFT code, G₀W₀@r²SCAN quasiparticle energies with their ground state, 2 runs (12 atoms): 28 s (20 k-points, 929 bands, 100 eV screening cutoff) and 49 s (4 k-points, 1,871 bands, 165 eV screening cutoff) on 16 vCPUs (AMD EPYC).", "Our DFT code, G₀W₀@r²SCAN quasiparticle energies with their ground state (12 atoms, 4 k-points, 3,615 bands, 260 eV screening cutoff): 97 s on 60 vCPUs (AMD EPYC).", "Our DFT code, r²SCAN+rVV10 single point with band energies, 2 runs (12 atoms, 24 k-points): 10 s (bands at 8 k-points) and 11 s (bands at 2 k-points) on 4 vCPUs.", "Our DFT code, r²SCAN single point, 2 runs (12 atoms): 8 s (24 k-points) and 15 s (120 k-points) on 4 vCPUs (AMD EPYC).", "Our DFT code, r²SCAN single point with band energies (12 atoms, 24 k-points, bands at 49 k-points): 21 s on 16 vCPUs (Intel Xeon).", "Our DFT code, r²SCAN single point with band energies (12 atoms, 24 k-points, bands at 4 k-points): 8 s on 4 vCPUs (AMD EPYC).", "Our DFT code, r²SCAN+SOC single point with band energies (12 atoms, 24 k-points, with a search for the band edges over many further k-points): 21 s on 16 vCPUs (Intel Xeon)."]}}